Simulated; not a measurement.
{"formula": "HoHP4O12", "space_group": "P2_1/c", "property": "elastic stiffness", "method": {"name": "r²SCAN, from the stresses under strains of about 1% with the atoms relaxed, at 0 K", "program": "our DFT code", "known_error": "In our tests of r²SCAN on semiconductors and insulators without moments, the bulk modulus was typically 6% from the measured one (167 crystals), and the shear modulus 4%, mostly too high (57)."}, "notes": ["The constants are the independent ones, in Voigt's notation, with x along a and y in the plane of a and b.", "The first three moduli are a polycrystal's, as Hill's means of Reuss's and Voigt's bounds, and they give the sound speeds and the Debye temperature. The hydrostatic bulk modulus is a single crystal's, in the limit of zero pressure. The minimum conductivity is Cahill's estimate of what vibrations alone would carry in the same solid fully disordered, at high temperature, and isn't the crystal's.", "An elastically stable crystal can still have unstable vibrations.", "With 4f held in the core, any softening from those electrons' order or their response to a strain is left out. In our tests on 19 such crystals of trivalent lanthanides, eight of them elements, the bulk modulus was typically 4% from the measured one.", "The remaining notes are on the crystal's structure and ground state.", "Ho is calculated as trivalent, with its 4f electrons held in the core, so their moment and levels are left out. Its PAW file is pslibrary's, regenerated with an added f projector that was set by agreement with VASP.", "The gap in r²SCAN is usually too narrow, but the 4f levels that are left out, above all Pr's and Tb's, can really lie inside a wide gap, and make the real one narrower still."], "structure": {"cell": {"a": 13.639, "b": 7.121, "c": 9.607, "beta": 101.23}, "sites": [["Ho", "4e", 0.2303, 0.0564, 0.0604], ["H", "4e", 0.2893, 0.6373, 0.9444], ["P", "4e", 0.095, 0.1042, 0.713], ["P", "4e", 0.1125, 0.714, 0.7944], ["P", "4e", 0.3986, 0.152, 0.8106], ["P", "4e", 0.4009, 0.6782, 0.1254], ["O", "4e", 0.0143, 0.6776, 0.8564], ["O", "4e", 0.0825, 0.6174, 0.1862], ["O", "4e", 0.1162, 0.1408, 0.8687], ["O", "4e", 0.1354, 0.5502, 0.7098], ["O", "4e", 0.1642, 0.1735, 0.6233], ["O", "4e", 0.1913, 0.726, 0.4182], ["O", "4e", 0.3338, 0.6841, 0.6738], ["O", "4e", 0.3369, 0.0799, 0.9096], ["O", "4e", 0.3542, 0.5744, 0.9876], ["O", "4e", 0.3586, 0.2093, 0.1998], ["O", "4e", 0.4437, 0.5249, 0.2385], ["O", "4e", 0.4998, 0.7303, 0.5937]], "relaxed_in": "r²SCAN", "starting_structure": "a measured one from the Crystallography Open Database"}, "values": {"bulk_modulus_GPa": 38.7, "shear_modulus_GPa": 31.4, "young_modulus_GPa": 74.2, "poisson_ratio": 0.18, "elastically_stable": true, "elastic_constants_GPa": {"C11": 112, "C12": 12.3, "C13": 25.5, "C22": 76.6, "C23": 15.3, "C33": 69.4, "C44": 22.4, "C55": 32.1, "C66": 40.3, "C15": 13.1, "C25": 2.7, "C35": 9.3, "C46": -1.4}, "density_g_per_cm3": 3.5, "hydrostatic_bulk_modulus_GPa": 37.0, "bulk_modulus_bounds_GPa": [37.0, 40.5], "shear_modulus_bounds_GPa": [30.2, 32.6], "universal_anisotropy_index": 0.5, "bulk_over_shear_modulus": 1.23, "young_moduli_along_x_y_z_GPa": [99.1, 72.8, 60.3], "linear_compressibilities_along_x_y_z_per_TPa": [6.11, 10.1, 10.8], "longitudinal_sound_speed_km_per_s": 4.8, "transverse_sound_speed_km_per_s": 3.0, "mean_sound_speed_km_per_s": 3.3, "debye_temperature_K": 421, "minimum_lattice_thermal_conductivity_W_per_m_K": 1.1}, "ground_state": {"method": "r²SCAN", "program": "our DFT code", "energy_above_hull_meV_per_atom": 0, "magnetic_order_without_4f_moments": "none"}, "run_times": {"this_property": ["Our DFT code, r²SCAN relaxation in a fixed cell for the elastic constants, 9 runs (72 atoms, 24 k-points): from 80 s (8 steps) to 3.5 min (9 steps) on 16 vCPUs, summing to 18 min."]}}